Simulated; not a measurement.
{"formula": "MgZr(SO4)3", "space_group": "R3c", "property": "large polarons", "method": {"name": "r²SCAN, by Fröhlich's model and Feynman's solution of it, from the band masses, the Born charges and the vibrations at Γ", "program": "dft", "known_error": "In our tests on six simple semiconductors and halides, the electrons' coupling lay within 20% of the value that follows from measurements in five (listed by Devreese, arXiv:cond-mat/0004497) and was half of it in CuCl (whose measured phonon we took from memory), and holes, edges of d or f bands and compounds of Pb, Bi or Po weren't tested."}, "notes": ["Masses are in electron masses, at the polar phonons' energy from each band edge, and α is the Fröhlich coupling. The model leaves out short-range forces, which can trap a carrier whatever its α.", "Here k is in the reciprocal vectors of the cell that is given.", "The remaining notes are on the crystal's structure and ground state.", "The gap in r²SCAN is typically 20 to 30% too narrow, by our tests."], "caution": "Some of these results are doubtful; see the notes after them.", "values": {"electron_frohlich_coupling": null, "electron_polaron_binding_meV": null, "electron_polaron_mass_m_e": null, "hole_frohlich_coupling": null, "hole_polaron_binding_meV": null, "hole_polaron_mass_m_e": null, "mean_longitudinal_polar_phonon_meV": null}, "structure": {"cell": {"a": 8.748, "c": 22.494}, "sites": [["Mg", "6a", 0, 0, -0.001], ["Zr", "6a", 0, 0, 0.2116], ["S", "18b", 0.0112, 0.2922, 0.1026], ["O", "18b", 0.0264, 0.2077, 0.7625], ["O", "18b", 0.0325, 0.2071, 0.0507], ["O", "18b", 0.1548, 0.4639, 0.8232], ["O", "18b", 0.1613, 0.4651, 0.1124]], "relaxed_in": "r²SCAN", "starting_structure": "a calculated one from the Materials Project"}, "ground_state": {"method": "r²SCAN", "program": "dft", "energy_above_hull_meV_per_atom": 0, "magnetic_order": "none"}, "notes_on_the_results": {"notes": ["A vibration at Γ is too near zero to tell whether the crystal would distort. It lies at 26i cm⁻¹, and its kinetic energy is 99% O.", "ε∞ is 2.54. What follows is for the undistorted crystal, and leaves out any vibration that stays imaginary with the long wave's own field. By the others, 1/ε∞ − 1/ε₀, as a mean over directions, is 0.256. The longitudinal polar modes that screen most lie between 49 and 166 meV. One mean stands for them only roughly. Of all this, only ε∞ counts as a value.", "Electrons, at the zone-boundary point k = (0, 0.5, 1): the conductivity mass is 3.1, and α uses ⟨√m⟩² = 4.1. Summed over the polar modes, α is 7.44, and with a mean phonon of 73 meV the length √(ħ/2mω) is 3.6 Å. The polaron is bound by 644 meV, and its mass is 260. With the band's anisotropy, the coupling is taken to add to the polaron's mass as α = 9.53 would in a round band. By direction and band, the masses run from about 2.1 to 20 or more, so one mass stands for them only roughly. The polaron's binding and mass are unsure, since so strongly coupled a carrier may well trap itself and hop, which a large polaron's model doesn't describe. None of these numbers for the electrons counts as a value, since the crystal may distort, and since in r²SCAN another valley at Γ, or a flat stretch of the band, lies within 0.05 eV of their edge, and the model leaves that out.", "Holes, at Γ: the conductivity mass is 5.7, and α uses ⟨√m⟩² = 5.8. Summed over the polar modes, α is 8.88, and with a mean phonon of 73 meV the length √(ħ/2mω) is 3.0 Å. The polaron is bound by 827 meV, and its mass is 370. The polaron's binding and mass are unsure, since so strongly coupled a carrier may well trap itself and hop, which a large polaron's model doesn't describe. None of these numbers for the holes counts as a value, since the crystal may distort."]}, "run_times": {"this_property": ["r²SCAN DFPT Γ-point phonons, permittivity and Born charges with their ground state (34 atoms, 25 k-points, further k-points of its own for the field's response): 1.9 min on 16 vCPUs (AMD EPYC).", "r²SCAN single point with band energies, 2 runs (34 atoms, 25 k-points): 29 s (bands at 56 k-points) and 43 s (bands at 98 k-points) on 16 vCPUs (AMD EPYC).", "r²SCAN single point with band energies, 2 runs (34 atoms, 25 k-points, bands at 3 k-points): 20 to 21 s each on 4 vCPUs (AMD EPYC).", "Together these used 53 vCPU-minutes."]}}